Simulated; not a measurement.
{"formula": "Ba5OS4", "space_group": "I4", "property": "lattice thermal conductivity", "of": {"temperature_K": 300}, "method": {"name": "the phonons' Boltzmann equation with three-phonon, four-phonon and isotope scattering, and wave-like tunnelling between branches, on forces from r²SCAN+rVV10", "program": "The DFT code, phono3py 4.13 and FourPhonon 1.3, with our own scripts for the force constants", "known_error": "In our tests near 300 K, some in PBEsol, crystals that were too anharmonic for this method or had imaginary modes came out at 0.3 to 4 times the measured value."}, "notes": ["The crystal is taken as perfectly ordered, and any mixing of its elements on one kind of site, as in a solid solution, would usually lower the conductivity, and greatly if their masses differ widely.", "An element's sites are numbered in the order in which the structure lists them.", "Wavevectors q are in the reciprocal axes of the conventional cell.", "The remaining notes are on the crystal's structure and ground state.", "The gap in r²SCAN+rVV10 is typically 20 to 30% too narrow, by our tests."], "caution": "Some of these results are doubtful; see the notes after them.", "structure": {"cell": {"a": 9.801, "c": 6.342}, "sites": [["Ba", "2a", 0, 0, 0], ["Ba", "8c", 0.0901, 0.2789, 0.4544], ["O", "2a", 0, 0, 0.4013], ["S", "8c", 0.0945, 0.3002, 0.9507]], "relaxed_in": "r²SCAN+rVV10", "starting_structure": "a calculated one from the Alexandria database"}, "values": {"conductivity_W_per_m_K": null}, "ground_state": {"method": "r²SCAN+rVV10", "program": "dft", "energy_above_hull_meV_per_atom": 62, "magnetic_order": "none"}, "notes_on_the_results": {"notes": ["The conductivity isn't settled, since at 300 K the calculated widths of its phonons are on average 10.5% of their frequencies, and we trust this perturbation theory only up to 8%. Without four-phonon scattering, whose calculated rates are unsure once they are so high, the mean width would be 6.0%. The fitted force constants give no imaginary phonon.", "The solution itself came to 0.81 W/(m K), as a mean over directions. That and the figures below may be far off, and count as no values. In our tests, crystals that were too anharmonic mostly came out at 0.4 to 0.9 times their measured conductivities, but CuI at 4 times. The force constants were fitted to the forces in 142 randomly displaced supercells, with Born charges found by perturbation theory with r²SCAN.", "By direction, the solution came to 0.85 W/(m K) in the plane of a and b, and 0.74 along c.", "The heat capacity is 1.30 MJ/(m³ K). In displacements as large as classical thermal motion's, the cubic forces are 19% of the harmonic ones. The strongest bonds set that figure, which says little of a loosely held atom. Over all the modes, most of which carry little heat, the phonons' widths are on average 10.5% of their frequencies, and would be 6.0% without four-phonon scattering. Four-phonon collisions make 26% of the scattering of those that carry the heat.", "Half of the heat is carried by phonons below 27 cm⁻¹, and nine tenths below 150, in a spectrum that reaches 314. Half is carried by free paths of over 17 nm, in modes that hold 0.30% of the heat capacity. Half is carried by phonons that are faster than 2.0 km/s, and half by those that live longer than 6.1 ps. These medians follow whichever modes still carry the heat, so more scattering can raise them.", "By frequency, in steps of 25 cm⁻¹ from zero, the shares of the heat are 45, 27, 8, 6, 3, 1, 1, 3 and 2%, with 4% above 225. By branch, counted from the lowest at each wavevector, the first 6 carry 42, 17, 14, 4, 1 and 1%, and the other 24 together 22%.", "These are the 8 modes with the largest shares of the heat on this mesh of 882 wavevectors, each with its number of equivalent wavevectors, its frequency, speed and lifetime, and their joint share: branch 1 at q = (1/7, 0, 0), ×4, 10 cm⁻¹, 2.0 km/s, 190 ps, 13.6%; branch 1 at q = (1/7, 1/7, 0), ×4, 14 cm⁻¹, 2.0 km/s, 96 ps, 6.1%; branch 3 at q = (1/7, 0, 1/9), ×8, 30 cm⁻¹, 3.8 km/s, 7.2 ps, 3.7%; branch 2 at q = (0, 0, 1/9), ×2, 13 cm⁻¹, 1.9 km/s, 75 ps, 3.1%; branch 2 at q = (1/7, 0, 0), ×4, 12 cm⁻¹, 2.7 km/s, 20 ps, 2.7%; branch 1 at q = (1/7, 0, 1/9), ×8, 17 cm⁻¹, 2.3 km/s, 15 ps, 2.7%; branch 1 at q = (2/7, 0, 0), ×4, 19 cm⁻¹, 1.9 km/s, 53 ps, 2.7%; branch 3 at q = (0, 0, 1/9), ×2, 26 cm⁻¹, 4.2 km/s, 12 ps, 2.5%. The modes nearest Γ also stand for the longer waves that the mesh misses, so their shares, and those of the lowest frequencies, depend on the mesh. The four-phonon rates are sampled at random, so the lifetime and share of a mode that is scattered mostly that way can be far off.", "It would be 33% higher without four-phonon scattering, the same with one isotope of each element, and the same by relaxation times, which treat every collision as resisting the flow. Tunnelling between modes gives 29% of it, or 0.23 W/(m K), which is left out of the shares of the heat above. Our own correction for the longest sound waves, which phono3py's mesh samples poorly, gives 12% of the conductivity. In grains of 100 nm, whose walls scatter every phonon, it is 0.63 W/(m K), or 78% as much. That includes 0.23 W/(m K) of tunnelling, which was calculated again with the walls' scattering added to the modes' widths. Of the heat in those grains, tunnelling aside, half is carried below 36 cm⁻¹ and nine tenths below 189, and the lowest three branches carry 61%. Tunnelling isn't calculated again for the mean values without four-phonon scattering and with one isotope of each element, but is held at 0.23 W/(m K).", "By the fitted force constants, the lowest optical mode at Γ is 49 cm⁻¹, moving the atoms mostly perpendicular to c, with 100% of its kinetic energy on Ba (100% on Ba2); and the lowest mode of the waves that double the cell, at q = (1/2, 0, 1/2), is 37 cm⁻¹, with 95% of its kinetic energy on Ba (57% on Ba1 and 38% on Ba2). Under 40 cm⁻¹ the fit can be off by tens of cm⁻¹, and can hide a weak instability. A mode can be low because its atoms are heavy, so these shares needn't show which atom is held most loosely.", "At 300 K its phonons are strongly damped. Heat then also shifts their frequencies, which is left out, and can change the value by a third or more.", "A separate calculation of its harmonic spectrum, by frozen waves, found no imaginary mode at its own wavevectors."]}, "run_times": {"this_property": ["Drawing of randomly displaced supercells: 2 s on 4 vCPUs (Intel Xeon).", "r²SCAN+rVV10 single point, 90 runs: from 10 s (30 atoms, 2 k-points) to 24 s (50 atoms, 2 k-points) on 4 vCPUs, summing to 23 min.", "r²SCAN+rVV10 single point, 56 runs: from 5 s (40 atoms, 4 k-points) to 18 s (50 atoms, 2×2×2 k-mesh) on 16 vCPUs (AMD EPYC), summing to 8.8 min.", "r²SCAN DFPT permittivity and Born charges with their ground state (10 atoms, 45 k-points, further k-points of its own for the field's response): 23 s on 4 vCPUs (Intel Xeon 6975P-C).", "phono3py and FourPhonon, phonon Boltzmann transport with three-phonon scattering and randomly sampled four-phonon processes, after a fit of force constants to given forces (10 atoms, 882 three-phonon q-points): 4.8 min on 16 vCPUs (AMD EPYC).", "Together these used 5.2 vCPU-hours."]}}